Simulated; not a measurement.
{"formula": "TbScGe2O7", "space_group": "C2", "property": "effective masses", "method": {"name": "r²SCAN without spin–orbit coupling or phonons, as the bare bands' conductivity masses, averaged over each edge's carriers at 300 K", "program": "Our DFT code and BoltzTraP2 26.3.1", "known_error": "We have no test with 4f electrons in the core, and in our tests against HSE06 with spin–orbit coupling, r²SCAN's mean masses were 8% off for the electrons of 12 semiconductors and 13% off for the holes of nine, which were mostly too light."}, "notes": ["A carrier's mass is the harmonic mean over directions.", "The distance to the next band is the least at one k-point, among the states within 0.1 eV of the edge.", "Real 4f levels, which are left out, can lie within the gap, and then take the place of a band edge.", "The remaining notes are on the crystal's structure and ground state.", "Tb is calculated as trivalent, with its 4f electrons held in the core, so their moment and levels are left out. Its PAW file is pslibrary's, regenerated with an added f projector that was set by agreement with VASP.", "Tb's filled 4f level can really lie above the anions' bands, and narrow the gap greatly.", "The gap in r²SCAN is usually too narrow, unless a real 4f level lies inside it."], "structure": {"cell": {"a": 6.846, "b": 8.821, "c": 4.879, "beta": 101.25}, "sites": [["Tb", "2a", 0, 0, 0], ["Sc", "2a", 0, 0.607, 0], ["Ge", "4c", 0.2279, 0.2902, 0.415], ["O", "2b", 0, 0.2299, 0.5], ["O", "4c", 0.1033, 0.7979, 0.2687], ["O", "4c", 0.2132, 0.4565, 0.2181], ["O", "4c", 0.2361, 0.6344, 0.792]], "relaxed_in": "r²SCAN", "starting_structure": "a calculated one from the Alexandria database"}, "values": {"electron_mass_mₑ": 0.49, "electron_masses_by_direction_mₑ": {"at 21° from c": 0.42, "at 7° from [101]": 0.52, "along b": 0.53}, "electron_density_of_states_mass_mₑ": 0.48, "effective_density_of_conduction_states_at_300_K_per_cm3": 8.3e+18, "conduction_bottom_at": "Γ", "distance_to_the_next_conduction_band_eV": 0.88, "hole_mass_mₑ": 2.5, "hole_masses_by_direction_mₑ": {"at 7° from [10−1]": 1.2, "at 12° from [101]": 5.2, "along b": 7.4}, "hole_density_of_states_mass_mₑ": 4.1, "effective_density_of_valence_states_at_300_K_per_cm3": 2.1e+20, "valence_top_at": "Γ", "distance_to_the_next_valence_band_eV": 0.1}, "ground_state": {"method": "r²SCAN", "program": "our DFT code", "energy_above_hull_meV_per_atom": 5, "magnetic_order_without_4f_moments": "none"}, "run_times": {"this_property": ["Our DFT code, r²SCAN single point with band energies (11 atoms, 75 k-points, bands at 113 k-points): 28 s on 4 vCPUs (Intel Xeon).", "Our DFT code, r²SCAN single point with band energies, 4 runs (11 atoms, 75 k-points): from 7 s (bands at 178 k-points) to 18 s (bands at 320 k-points) on 16 vCPUs, summing to 51 s.", "BoltzTraP2, band interpolation and Boltzmann transport (11 atoms, 4 bands, 544 irreducible k-points): 14 s on 4 vCPUs (AMD EPYC).", "Together these used 16 vCPU-minutes."]}}